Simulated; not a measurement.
{"fragment": "RhCl", "formula": "RhCl", "covered_by": "Si*, 25 in the cell, or 23.4 a nm²", "face": "Rh(211)", "about": "Part of a network of reactions for the thermal atomic layer deposition of Rh on itself. The slab was cut from the crystal at rev-vdW-DF2's lattice (a = 3.811 Å), and is 8.4 Å thick, with its lowest 50% of atoms held. It has (111) terraces three atoms wide, between (100) steps. In rev-vdW-DF2's tests of this slab with Cl, CO and an adatom, a finer k-mesh than the energies' moved an energy of adsorption by up to 0.02 eV (1.3%), a wider cell (where the site was the same) by 0.006 eV (0.4%), and more held layers by 0.03 eV (1.7%), where the percentages are of those energies' mean size. The clean slab has no moment in rev-vdW-DF2, but r²SCAN+rVV10 has a magnetic state that is 2 meV an atom lower, which isn't used.", "method": "Plane-wave PAW DFT in our DFT code. rev-vdW-DF2 made the structures and vibrations, from starts that learned potentials proposed, and r²SCAN+rVV10, optB88-vdW and RPBE are single points on those structures. optB88-vdW is close kin to rev-vdW-DF2, so their agreement shows little. RPBE has no dispersion, so it binds large fragments too weakly, to the slab and to each other. A star marks what is adsorbed. Energies are electronic, with no zero-point energy unless they say so. PET-MAD ran with D3 dispersion. The slab is Rh72, with its lowest 36 atoms held, in a cell of 1.07 nm² by 27.5 Å, with a dipole correction. Its k-mesh is 2×2 shifted for structures and 3×3 for energies, which are extrapolated from a Gaussian smearing of 0.2 eV. Each energy had a search for lower electronic states. rev-vdW-DF2's also tested for a magnet, and the other methods have spin only where it found one. In a bond or a structure the slab's atoms are marked (s) and the layer's (l), and z is from the slab's highest atom under the layer alone. Atoms count as bonded within 1.22 times the sum of their covalent radii plus 0.1 Å, and hollows of different stacking aren't told apart. The layer serves as the surface. Its atoms stay near their places in the lowest arrangement found in which all touch the slab, and none of the slab's moves by over about 1.8 Å. Each energy is taken against that layer alone. Whatever the equation names is added to the whole layer. Whether such a layer would form, or last at a process's temperature, isn't tested here.", "the_layer_alone_in_rev-vdW-DF2": {"copies_by_their_bonds": {"Si to 1 Rh": 9, "Si to 3 Rh": 5, "Si to 2 Rh": 5, "Si to 5 Rh": 4, "Si to 6 Rh": 2}, "contacts_of_bonding_length_between_copies": {"Si–Si": 55}, "copies_under_a_slab_atom": 2, "it_rebuilds_the_face": "It moves atoms of the slab by up to about 1.8 Å."}, "known_errors": ["Against 9 binding energies of H, O and small molecules on Ru, Rh and Ir, derived from measurements, the mean absolute error was 0.33 eV (29% of the mean size) in rev-vdW-DF2, 0.49 (43%) in r²SCAN+rVV10, 0.33 (29%) in optB88-vdW and 0.29 (25%) in RPBE. In rev-vdW-DF2, all of them were too strong. RPBE's error is mostly that of NH₃ and two alkanes, which it binds too weakly or not at all. In rev-vdW-DF2, 7 differences between them of over 0.2 eV (0.61 on average) were 25% off, and 100% had the right sign. So rev-vdW-DF2 missed our pass mark (0.2 eV and 25%, with differences under 50% off and 85% right in sign). Trends between faces are barely tested. No measured case had a halogen, a precursor or a large ligand, or was on Mo or a compound.", "In all 26 whole reactions that were checked against tabulated enthalpies (of metal halides, carbonyls and RuO₄), all four methods put the way from the gaseous precursor to the film too far uphill, by a mean 1.6 to 1.9 eV a molecule (47% to 57% of the mean size). Their spread doesn't show this error, and how it's shared among the steps is unknown.", "That check is of clean faces. Among spectators only two values were checked, water's binding among O on Ru and CO's barrier to burning among O on Rh (with 0.44 of a layer, against the measured 0.5), and the mean absolute error was 0.18 eV (20% of the mean size) in rev-vdW-DF2, 0.33 (37%) in r²SCAN+rVV10, 0.18 (21%) in optB88-vdW and 0.27 (30%) in RPBE. These are too few for a pass.", "A lower arrangement may exist. A fragment that is no step's reactant has seldom had such a start.", "Of 161 random states and tops on covered faces, a search twice as long from another seed found one lower by over 0.1 eV for 29 (18%), by 1.12 eV at most, and only a higher one for 25. It found one for 1 of the 2 that had none.", "In 14 random cases with no spin in the narrower cells, VASP's r²SCAN+rVV10 gave the saddles' heights over their two ends within 0.008 eV of this program's on average (1.0% of their mean size), and 0.04 eV at worst."], "search": "The learned potential PET-MAD relaxed 40 starts, and then 16 changes to the lowest. Another learned potential relaxed the lowest again, with more starts. DFT relaxed 4 of the proposed structures.", "run_times": ["a search for a fragment's layers with the learned potential PET-MAD (97 atoms): 4,339 s on 16 vCPUs (AMD EPYC).", "anneals by molecular dynamics, and relaxations with a learned potential, and not DFT (97 atoms): 115 s on one shared H100.", "relaxations with a learned potential, and not DFT, 2 runs (97 to 99 atoms): 2 to 16 s each on one shared H100.", "rev-vdW-DF2 relaxation of a slab in our DFT code, 8 runs (97 to 99 atoms): 125 to 807 s each on 16 vCPUs (AMD EPYC, Intel Xeon).", "rev-vdW-DF2 single point on a slab in our DFT code, with a search for lower electronic states, 3 runs (97 atoms): 32 to 852 s each on 16 vCPUs (AMD EPYC, Intel Xeon).", "a search for a fragment's poses with the learned potential PET-MAD (99 atoms): 793 s on 16 vCPUs (Intel Xeon).", "r²SCAN+rVV10 single point on a slab in our DFT code, with a search for lower electronic states (97 atoms): 192 s on 16 vCPUs (AMD EPYC).", "optB88-vdW single point on a slab in our DFT code, with a search for lower electronic states (97 atoms): 188 s on 16 vCPUs (Intel Xeon).", "RPBE single point on a slab in our DFT code, with a search for lower electronic states (97 atoms): 57 s on 16 vCPUs (AMD EPYC)."]}